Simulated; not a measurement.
{"reaction": "Zr(NMe2)(OH)3 → Zr(NMe2)(OH)2 + OH", "what": "Loss of OH from (dimethylamido)trihydroxozirconium as a radical, in the gas", "ligands": {"NMe2": "dimethylamido", "OH": "hydroxo"}, "about": "Each species is calculated as one uncharged molecule in vacuum, in its lowest form found, whatever its form in a real solid, liquid or vapour. Molecules are chosen to fill series, and some have never been made.", "series": ["Loss of OH from M(NMe2)(OH)3 as a radical, in the gas", "Loss of X from Zr(NMe2)X3 as a radical, in the gas", "Loss of OH from Zr(OH)3Z as a radical, in the gas", "Loss of OH from Zr(OH)ₙ(NMe2)₄₋ₙ as a radical, in the gas"], "method": {"program": "The DFT code, in Gaussian basis sets, with all electrons and scalar relativity (X2C).", "structures": "Shapes, conformers and spins were searched with the learned potential OrbMol-v2. The lowest few of each spin were then relaxed in PBE0-D3(BJ), which also gave the harmonic vibrations. That used x2c-TZVPPall on C and H, and the energies' basis on other atoms.", "energies": "Single points on those structures, each with a search for lower electronic states, in x2c-TZVPPall (quadruple zeta from K on) with added diffuse functions, and with no counterpoise correction. Open shells are unrestricted, and so is a singlet where that lowers it. Each species has the spin that is lowest in ωB97M-V, which is the main method. ωB97M(2) is a double hybrid. Its second-order term can fail badly for a partly filled d shell, above all in the first row.", "CCSD(T)": "On restricted Hartree–Fock orbitals, in x2c-TZVPPall, plus MP2's change on going to x2c-QZVPPall with added diffuse functions. Hf to Hg instead have cc-pwCVTZ-PP and cc-pwCVQZ-PP, with core potentials. The valence is correlated, with any shells just under it, and the rest is frozen. It isn't extrapolated to a complete basis.", "thermal_terms": "An ideal gas at 1 bar, of rigid rotors with PBE0-D3(BJ)'s unscaled harmonic vibrations. The entropy of modes under about 100 cm⁻¹ is damped by Grimme's formula. Only one conformer counts, so entropies and free energies of floppy molecules are rough. All the methods share these terms, and the spin–orbit shift.", "charges_and_bond_orders": "Intrinsic charges and spin populations come from the DFT code's own form of intrinsic atomic orbitals, and bond orders are Wiberg–Mayer indices in similar orbitals.", "spin_orbit_coupling": "Its shift is that of self-consistent two-component PBE0, in a triple-zeta basis with spin–orbit core potentials on heavy atoms. A light degenerate radical has its first-order lowering instead, and a free F, Cl or Br atom has its hydride's shift plus that lowering (an atom's from the DFT code's built-in PBE atom)."}, "check_against_measurements": "This reaction counts as unchecked, as the check had too few cases like it. On 30 measured transition metals' bond enthalpies (nearly all to F, Cl or methyl, and none of them to Zr or Hf), ωB97M-V is off by a mean of 18 kJ/mol (4.8%), and passes the marks that were set beforehand.", "check_of_the_search": "Of 139 random reactions that were searched again, with 2.5 times the effort and other random starts, 0 of 263 species and 2 of 32 saddles came out over 4 kJ/mol lower. The largest fall in a barrier was 41 kJ/mol (13%). The reaction enthalpies moved by a mean of 0.1 kJ/mol (0.04%). That leaves out 1 whose repeat hadn't ended.", "products_less_reactants": {"enthalpy_at_298_K_kJ_per_mol": {"ωB97M-V": 518.7, "PBE0-D3(BJ)": 501.4, "r²SCAN-D4": 501.8, "ωB97M(2)": 516.5, "CCSD(T)": 514.9}, "agreement": "The 5 values agree on its sign. They span 17 kJ/mol, or 3% of ωB97M-V's.", "its_parts_kJ_per_mol": {"ωB97M-V electronic energy": 526.2, "spin–orbit shift": -0.9, "PBE0-D3(BJ) zero-point energy": -8.5, "heating to 298 K": 2.0}, "PBE0-D3(BJ)_entropy_at_298_K_J_per_mol_K": 132, "ωB97M-V_Gibbs_energy_at_1_bar_kJ_per_mol": {"298 K": 479, "500 K": 452, "700 K": 426}, "D3(BJ)_dispersion's_part_of_PBE0's_value_kJ_per_mol": 4.9}, "the_broken_bond_in_PBE0-D3(BJ)": {"ligand": "OH", "distances_Å": {"Zr–O": 1.947}, "bond_order": 0.95, "relaxed_force_constant_N_per_m": 293, "ligand's_intrinsic_charge_e": -0.44, "ligand's_Bader_charge_e": -0.68, "electronic_energy_to_part_the_unrelaxed_fragments_kJ_per_mol": 540, "their_relaxation_afterwards_kJ_per_mol": {"the rest": -31, "the ligand": -1}}, "ceilings_on_the_rate": {"method": "A rough ceiling, as no path was searched: the equilibrium constant, times the rate at which the two products would rejoin if every collision of hard spheres 5 Å across did so, and at most kT/h. A barrier to rejoining, a change of spin or the need to line up makes the real rate lower, perhaps by powers of ten. It's the forward rate alone, in the high-pressure limit, so a small molecule at a reactor's pressure can be far slower, and a surface far faster. The rates aren't checked against measurements, and an error of 10 kJ/mol changes one 8-fold at 300 °C. The methods share their entropies, whose error can be tenfold too, and isn't in the spread.", "200 °C": {"log10_of_the_rate_per_s": {"ωB97M-V": -40.3, "PBE0-D3(BJ)": -38.4, "r²SCAN-D4": -38.5, "ωB97M(2)": -40.1, "CCSD(T)": -39.9}, "spread_across_methods_in_powers_of_ten": 1.9, "in_ωB97M-V": {"set_by": "the products' parting", "ΔH_kJ_per_mol": 517, "log10_of_the_prefactor_of_exp(−ΔH/RT)_per_s": 16.8}}, "300 °C": {"log10_of_the_rate_per_s": {"ωB97M-V": -30.4, "PBE0-D3(BJ)": -28.8, "r²SCAN-D4": -28.9, "ωB97M(2)": -30.2, "CCSD(T)": -30.1}, "spread_across_methods_in_powers_of_ten": 1.6, "in_ωB97M-V": {"set_by": "the products' parting", "ΔH_kJ_per_mol": 516, "log10_of_the_prefactor_of_exp(−ΔH/RT)_per_s": 16.7}}, "400 °C": {"log10_of_the_rate_per_s": {"ωB97M-V": -23.4, "PBE0-D3(BJ)": -22.1, "r²SCAN-D4": -22.1, "ωB97M(2)": -23.3, "CCSD(T)": -23.1}, "spread_across_methods_in_powers_of_ten": 1.3, "in_ωB97M-V": {"set_by": "the products' parting", "ΔH_kJ_per_mol": 515, "log10_of_the_prefactor_of_exp(−ΔH/RT)_per_s": 16.6}}}, "species": [{"species": "Zr(NMe2)(OH)3", "name": "(dimethylamido)trihydroxozirconium", "formula": "C2H9NO3Zr", "spin": "singlet", "starts_relaxed": {"by the learned potential": 32, "by DFT, until clearly higher": 1}, "in_PBE0-D3(BJ)": {"bonds_to_the_centre": [{"ligand": "NMe2", "count": 1, "distances_Å": {"Zr–N": 2.031}, "bond_order": 0.97, "relaxed_force_constant_N_per_m": 302, "ligand's_intrinsic_charge_e": -0.33}, {"ligand": "OH", "count": 3, "distances_Å": {"Zr–O": 1.947}, "bond_order": 0.95, "relaxed_force_constant_N_per_m": 293, "ligand's_intrinsic_charge_e": -0.44}], "angles_degrees": {"N–Zr–O": [107, 110], "O–Zr–O": [108, 109, 115]}, "centre's_charge_e": {"intrinsic": 1.62, "Bader": 2.61}, "dipole_moment_D": 0.51, "highest_filled_level_eV": -6.15, "orbital_gap_eV": 5.75, "zero_point_energy_kJ_per_mol": 310.1, "entropy_at_298_K_J_per_mol_K": 464, "strongest_harmonic_infrared_bands_[cm⁻¹,km/mol]": [[219, 231], [346, 200], [678, 355], [2974, 219], [4010, 362]], "atoms_Å": "Zr 0.000 0.000 0.000; C 2.413 1.730 -0.883; N 0.992 1.497 -0.949; C 0.312 2.445 -1.797; H 2.892 1.016 -0.209; H 2.636 2.739 -0.508; H 2.888 1.635 -1.869; H 0.667 2.391 -2.836; H -0.766 2.260 -1.804; H 0.464 3.477 -1.450; O -0.259 -1.505 -1.207; H -0.138 -1.863 -2.081; O 1.112 -0.559 1.487; H 1.369 -1.169 2.171; O -1.743 0.705 0.484; H -2.632 0.613 0.812"}}, {"species": "Zr(NMe2)(OH)2", "name": "(dimethylamido)dihydroxozirconium", "formula": "C2H8NO2Zr", "spin": "doublet", "⟨S²⟩_in_ωB97M-V": 0.752, "starts_relaxed": {"by the learned potential": 32, "by DFT, until clearly higher": 1}, "in_PBE0-D3(BJ)": {"bonds_to_the_centre": [{"ligand": "NMe2", "count": 1, "distances_Å": {"Zr–N": 2.023}, "bond_order": 1.05, "relaxed_force_constant_N_per_m": 300, "ligand's_intrinsic_charge_e": -0.3}, {"ligand": "OH", "count": 2, "distances_Å": {"Zr–O": 1.937}, "bond_order": 1.0, "relaxed_force_constant_N_per_m": 328, "ligand's_intrinsic_charge_e": -0.42}], "angles_degrees": {"N–Zr–O": [115], "O–Zr–O": [131]}, "centre's_charge_e": {"intrinsic": 1.14, "Bader": 1.98}, "centre's_intrinsic_spin_population": 1.06, "dipole_moment_D": 0.74, "highest_filled_level_eV": -4.25, "orbital_gap_eV": 3.17, "zero_point_energy_kJ_per_mol": 279.0, "entropy_at_298_K_J_per_mol_K": 413, "strongest_harmonic_infrared_bands_[cm⁻¹,km/mol]": [[286, 168], [318, 183], [682, 193], [2980, 204], [4010, 393]], "atoms_Å": "Zr 0.000 0.000 0.000; C -1.159 -1.961 -2.059; N -0.701 -0.618 -1.794; C -0.796 0.233 -2.956; H -0.569 -2.437 -2.854; H -1.076 -2.583 -1.164; H -2.211 -1.970 -2.377; H -0.443 1.242 -2.730; H -1.833 0.313 -3.311; H -0.192 -0.155 -3.788; O 0.545 1.858 0.056; H 0.878 2.670 0.421; O 0.017 -1.366 1.373; H 0.155 -1.755 2.230"}}, {"species": "OH", "name": "hydroxyl radical", "formula": "HO", "smiles": "[OH]", "spin": "doublet", "⟨S²⟩_in_ωB97M-V": 0.753}], "run_times": ["search over shapes, conformers and spins, with the learned potential OrbMol-v2, 3 runs (2 to 16 atoms): 14 to 144 s each on 4 vCPUs (AMD EPYC, Intel Xeon).", "PBE0-D3(BJ) relaxations and vibrations, in the DFT code, 2 runs (14 to 16 atoms): 290 to 319 s each on 8 vCPUs (Intel Xeon).", "single points in four functionals, with PBE0's charges and bond orders, in the DFT code, 2 runs (14 to 16 atoms): 129 to 229 s each on 8 vCPUs (AMD EPYC).", "PBE0-D3(BJ) relaxations and vibrations, in the DFT code (2 atoms): 5 s on 4 vCPUs (AMD EPYC).", "single points in four functionals, with PBE0's charges and bond orders, in the DFT code (2 atoms): 8 s on 4 vCPUs (AMD EPYC).", "PBE0 single points without and with spin–orbit coupling, in the DFT code, 3 runs (2 to 16 atoms): 4 to 115 s each on 4 vCPUs (AMD EPYC).", "CCSD(T) in a triple-zeta basis, and MP2 in a quadruple-zeta one, in the DFT code, 2 runs (14 to 16 atoms): 300 to 738 s each on 16 vCPUs (AMD EPYC, Intel Xeon).", "CCSD(T) in a triple-zeta basis, and MP2 in a quadruple-zeta one, in the DFT code (2 atoms): 3 s on 4 vCPUs (AMD EPYC).", "PBE0-D3(BJ) single points of the two unrelaxed fragments, in the DFT code (14 atoms): 17 s on 4 vCPUs (AMD EPYC)."]}